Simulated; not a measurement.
{"formula": "Y2Ir3Al", "space_group": "R-3m", "property": "Bader charges", "method": {"name": "r²SCAN, with Bader's analysis of the density", "program": "our DFT code", "known_error": "In our tests on over 100 crystals, our DFT code's and VASP's mean charges of an element differed by 0.01 e in the median, and by about 0.3 e at most, in perchlorates, where our DFT code's match a calculation with all the electrons."}, "notes": ["A Bader charge is not an oxidation state: in a salt it's usually smaller, and in an alloy it also counts how the atoms share the space.", "Our own script averages the atoms' charges, and gives any maximum of the density on a bond between two like atoms of a non-metal or metalloid to those atoms.", "Electrons between the atoms, as in an electride, count as an atom's unless the density has a maximum there.", "The values leave out spin–orbit coupling."], "structure": {"cell": {"a": 5.572, "c": 11.931}, "sites": [["Y", "6c", 0, 0, 0.3726], ["Ir", "9d", 0.5, 0, 0.5], ["Al", "3a", 0, 0, 0]], "relaxed_in": "r²SCAN", "starting_structure": "a calculated one from the Alexandria database"}, "values": {"mean_charges_e": {"Y": 1.67, "Ir": -1.75, "Al": 1.92}, "mean_basin_volumes_Å3": {"Y": 14.2, "Ir": 24.1, "Al": 6.2}}, "ground_state": {"method": "r²SCAN", "program": "our DFT code", "energy_above_hull_meV_per_atom": 0, "magnetic_order": "none"}, "run_times": {"this_property": ["Our DFT code, r²SCAN single point with Bader charges (6 atoms, 10×10×10 k-mesh): 17 s on 4 vCPUs (AMD EPYC)."]}}